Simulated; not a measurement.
{"step": "Al(CH3)F* → AlF* + CH3*", "face": "RuAl(100)", "about": "Part of a network of reactions for the thermal atomic layer deposition of RuAl on itself. The slab was cut from the crystal at rev-vdW-DF2's lattice (a = 2.993 Å), and is 8.8 Å thick, with its lowest 57% of atoms held and Al outermost. In rev-vdW-DF2 it had the lowest surface energy of 8 endings of 5 low-index faces that aren't polar, each in its smallest cell, at chemical potentials midway between those of the film's equilibria with its two neighbouring solids. In rev-vdW-DF2's tests of this slab with Cl, CO and an adatom, a finer k-mesh than the energies' moved an energy of adsorption by up to 0.02 eV (0.9%), a wider cell (where the site was the same) by 0.02 eV (0.9%), and more held layers by 0.02 eV (1.2%), where the percentages are of those energies' mean size.", "method": "Plane-wave PAW DFT in our DFT code. rev-vdW-DF2 made the structures and vibrations, from starts that learned potentials proposed, and r²SCAN+rVV10, optB88-vdW and RPBE are single points on those structures. optB88-vdW is close kin to rev-vdW-DF2, so their agreement shows little, and RPBE has no dispersion, so it binds large fragments too weakly. A star marks what is adsorbed. Each fragment is alone in its cell on a clean face, where a film that grows is crowded and rough. Energies are electronic, with no zero-point energy unless they say so. The slab is Al48Ru36, with its lowest 48 atoms held, in a cell of 1.07 nm² by 25 Å, with a dipole correction. Its k-mesh is 2×2 shifted for structures and 3×3 for energies, which are extrapolated from a Gaussian smearing of 0.2 eV. Each energy had a search for lower electronic states. rev-vdW-DF2's also tested for a magnet, and the other methods have spin only where it found one. Wavenumbers are with the slab held still, so by the reduced mass the stretch of a bond to one of its atoms is too low, by up to about half where that atom is much the lighter. Reactants and products are each at their lowest found, and apart, from runs that aren't among those timed here. Atoms count as bonded within 1.22 times the sum of their covalent radii plus 0.1 Å, and hollows of different stacking aren't told apart.", "search": "The learned potential PET-MAD began 18 scans and 40 guesses with the bonds half made, and refined the lowest, which it also tried at 24 other places. Another learned potential climbed from 32 copies of the lowest tops. DFT tried 3 of the lowest paths, and a lower one may exist. Moves between sites and conformers are taken to be faster than the step. One calculator jumped between all these structures, which is the likely cause of any warning on its trajectory's energy.", "known_errors": ["Against 15 barriers of small molecules on Ru, Rh, Ir and NiAl, derived from measurements (three are those of functionals that match molecular beams, one of them RPBE), the mean absolute error was 0.41 eV (46% of the mean size) in rev-vdW-DF2, 0.50 (55%) in r²SCAN+rVV10, 0.35 (39%) in optB88-vdW and 0.16 (18%) in RPBE. On average rev-vdW-DF2 put the 7 from the gas 0.56 eV (77%) too low, the 5 splittings on the surface 0.29 eV (31%) too low and the 3 recombinations 0.28 eV (22%) too high. In rev-vdW-DF2, 29 differences between them of over 0.2 eV (0.87 on average) were 58% off, and 86% had the right sign. So rev-vdW-DF2 missed our pass mark (0.2 eV and 25%, with differences under 50% off and 85% right in sign). RPBE met it. Trends between faces are barely tested. No measured case had a halogen, a precursor or a large ligand, or was on Mo or a silicide.", "In all 26 whole reactions that were checked against tabulated enthalpies (of metal halides, carbonyls and RuO₄), all four methods put the way from the gaseous precursor to the film too far uphill, by a mean 1.6 to 1.9 eV a molecule (47% to 57% of the mean size). Their spread doesn't show this error, and how it's shared among the steps is unknown.", "A random 162 steps were searched again on PET-MAD alone, about three times as hard and from another seed. In rev-vdW-DF2 its top was over 0.1 eV lower (about 14% of a typical barrier) in 24, and that much higher in 11. Only 10 of the lower ones were converged saddles that lead to the products, and those were at most 0.5 eV lower.", "As a test of the program alone, VASP made r²SCAN+rVV10 single points on the same structures for 1099 steps of smaller fragments without spin. Its barriers differed from our DFT code's by a mean 0.004 eV (0.6% of their mean size), and by at most 0.03."], "outcome": "The top is a saddle that was converged on DFT's forces, with a negative curvature along its mode. DFT relaxations from its two sides gave the structures before and after it. Those could stop at 0.05 eV/Å, so either may be a shelf and no true minimum.", "top_above_the_reactants_eV": {"rev-vdW-DF2": 0.6, "r²SCAN+rVV10": 0.99, "optB88-vdW": 0.54, "RPBE": 0.74, "range": "0.45 eV, 63% of their mean size (0.45 eV without RPBE)"}, "reaction_energy_eV": {"rev-vdW-DF2": 0.41, "r²SCAN+rVV10": 0.78, "optB88-vdW": 0.39, "RPBE": 0.41, "range": "0.39 eV, 78% of their mean size (0.39 eV without RPBE)", "signs": "agree"}, "rates": {"about": "By transition-state theory, at kT/h over the highest in free energy of the top and the two sides, with no tunnelling, diffusion or count of equivalent paths. Where two fragments meet, a constant is per site, and is to be multiplied by both coverages. The adsorbate's atoms vibrate harmonically on a rigid slab, with imaginary modes and those under 50 cm⁻¹ raised to that, which understates the entropy of what is loosely bound.", "°C": [200, 300, 400], "forward": {"rev-vdW-DF2_zero_point_change_to_the_top_eV": -0.04, "rev-vdW-DF2_prefactor_over_the_top_at_300_°C_per_s": "2.4e+12", "log10_rate_constant_per_s": {"rev-vdW-DF2": [6.4, 7.4, 8.2], "r²SCAN+rVV10": [2.2, 4.0, 5.3], "optB88-vdW": [7.0, 8.0, 8.7], "RPBE": [4.9, 6.2, 7.1], "range": [4.8, 4.0, 3.4], "range_without_RPBE": [4.8, 4.0, 3.4]}}, "backward": {"rev-vdW-DF2_zero_point_change_to_the_top_eV": 0.0, "rev-vdW-DF2_prefactor_over_the_top_at_300_°C_per_s": "7.5e+11", "log10_rate_constant_per_s": {"rev-vdW-DF2": [9.9, 10.3, 10.5], "r²SCAN+rVV10": [9.7, 10.1, 10.3], "optB88-vdW": [10.3, 10.6, 10.8], "RPBE": [8.4, 9.0, 9.4], "range": [1.9, 1.6, 1.4], "range_without_RPBE": [0.6, 0.5, 0.5]}}}, "in_rev-vdW-DF2": {"apart": {"Al(CH3)F*": "Al to 4 Al and 1 Ru; F to 1 Al", "AlF*": "Al to 4 Al; F to 1 Al", "CH3*": "C to 1 Al"}, "along_the_path": {"before": {"eV_against_the_top_on_the_structures_mesh": -0.32, "parting_Al1–C2_Å": 2.11, "bonded": "Al to 4 Al and 1 Ru; C to 1 Al; F to 1 Al"}, "top": {"eV_against_the_top_on_the_structures_mesh": 0.0, "parting_Al1–C2_Å": 3.55, "bonded": "Al to 2 Al; C to 1 Al; F to 1 Al"}, "after": {"eV_against_the_top_on_the_structures_mesh": -0.14, "parting_Al1–C2_Å": 4.84, "bonded": "Al to 4 Al; C to 1 Al; F to 1 Al"}}, "at_the_top": {"bonds_to_the_slab_Å": {"Al1–Al(s)": [2.73, 3.04], "C2–Al(s)": [2.02], "F6–Al(s)": [1.9]}, "own_bonds_Å": {"C2–H3": 1.1, "C2–H4": 1.1, "C2–H5": 1.11, "Al1–F6": 1.84}, "bader_charge_e": -1.22, "bader_charges_e": {"Al1": 0.58, "C2": -0.68, "H3": -0.02, "H4": -0.03, "H5": -0.07, "F6": -0.99}, "work_function_eV": {"clean": 3.36, "with_it": 3.77}, "largest_move_of_a_slab_atom_Å": 0.32, "wavenumbers_cm-1": "23i 113 116 121 137 159 163 296 446 454 582 614 1163 1387 1389 2861 2938 2974", "structure_Å": "Al1 0.00 0.00 2.49; C2 -1.50 3.22 2.33; H3 -0.57 3.58 2.78; H4 -2.32 3.87 2.70; H5 -1.70 2.22 2.77; F6 1.08 1.41 2.01; Al(s) -0.62 -0.98 0.02; Al(s) 1.10 1.55 0.11; Al(s) -1.44 3.19 0.31"}}, "run_times": ["a search for a fragment's poses with the learned potential PET-MAD (90 atoms): 509 s on 16 vCPUs (AMD EPYC).", "a search for a step's saddles with the learned potential PET-MAD (90 atoms): 1,184 s on 16 vCPUs (AMD EPYC).", "rev-vdW-DF2 search for a saddle and its ends in our DFT code, with the learned potential PET-MAD choosing the steps (90 atoms): 2,325 s on 16 vCPUs (Intel Xeon).", "rev-vdW-DF2 relaxation of a slab in our DFT code (84 atoms): 28 s on 16 vCPUs (AMD EPYC).", "rev-vdW-DF2 single point on a slab in our DFT code, with a search for lower electronic states, 3 runs (84 to 90 atoms): 19 to 196 s each on 16 vCPUs (AMD EPYC).", "r²SCAN+rVV10 single point on a slab in our DFT code, with a search for lower electronic states, 2 runs (84 to 90 atoms): 89 to 109 s each on 16 vCPUs (AMD EPYC).", "optB88-vdW single point on a slab in our DFT code, with a search for lower electronic states, 2 runs (84 to 90 atoms): 42 to 76 s each on 16 vCPUs (AMD EPYC, Intel Xeon).", "RPBE single point on a slab in our DFT code, with a search for lower electronic states, 2 runs (84 to 90 atoms): 21 to 37 s each on 16 vCPUs (AMD EPYC).", "searches for saddles and their ends with a learned potential, and not DFT (90 atoms): 8 s on one shared H100.", "rev-vdW-DF2 force constants of an adsorbate by finite differences in our DFT code (90 atoms): 1,187 s on 16 vCPUs (Intel Xeon)."]}